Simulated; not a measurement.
{"subject": "Diffusion of the Ti vacancy along the coincidence interface of C54 TiSi2(001) with two sheets of graphene", "series": ["Vacancies, alone or with a guest, diffusing along the coincidence interface of C54 TiSi2(001) with two sheets of graphene, in which the moving element changes", "Diffusion of the Ti vacancy along interfaces of TiSi2 (C54), in which the liner or cap changes"], "method": "Plane-wave PAW r²SCAN+rVV10, at a cutoff of 390 eV, with no spin–orbit coupling, zero-point energy, tunnelling or entropy. The periodic cell has 111 sites and one defect, 8.2 Å from its images. Its size is fixed, as are the atoms at its second interface, 16.0 Å away through the TiSi2 and 6.6 Å on the other side. The sheets were kept from sliding as a whole. The perfect crystal's cell has 96 sites, and meshes that are about as dense. A learned potential proposed the defect's forms and the hops between them, some of several atoms at once, from 4.5 Å into the TiSi2, where heights are negative, to 1.0 Å beyond the interface. An optimiser of ours then relaxed on r²SCAN+rVV10's forces the forms that might be lowest, and the forms and saddles of the lowest routes, aiming at 0.03 eV/Å, on 6 k-points and with a Gaussian smearing of 0.25 eV. Those runs had no spin. For some lesser hop it found only a path that stays under the route's top, and no saddle. Hops in which atoms pass from site to site in a ring round the cell, or that take an antisite about half its width from the rest of the defect, were left out. Each relaxed hop was traced from end to end, in steps that move no atom by more than about 1 Å, so a short one may have no points but its ends and its top. No frequencies were calculated. Each energy is a single point on 41 k-points, with a search for lower electronic states, extrapolated from a smearing of 0.15 eV. There the program solves a few k-points and interpolates to the rest, and the search's trials take a coarser mesh. The other methods are such single points on r²SCAN+rVV10's deciding structures, on 41 k-points, scaled to their own volume of TiSi2: rev-vdW-DF2 (390 eV, lengths × 1.0059) and RPBE+D4 (390 eV, lengths × 0.9936). Lengths, charges and moments are r²SCAN+rVV10's. A route is a chain of hops that carries the defect on without end, at least partly along the named direction, and its migration barrier is its highest point over that defect's lowest form. Either element could hop into the vacancy, making antisites near it (up to three in the search's starts), so the defect is any such group that lacks one Ti atom, and it travels whole. Routes that need a second vacancy are left out. The clean interface has the crystal's composition, and a strongly bound defect may mean that a real one doesn't. Each migration barrier counts from the lowest state in its own cell, so where the interface binds the mover it can have a higher one than the crystal and still carry more.", "known_errors": "In random cases without a gap, a second search, twice as hard and on another potential, changed the easiest direction's value by 0.03 eV on average (2% of the mean value), and by over 0.1 eV in 4 of 32, and the other direction's by 0.02 eV on average (1% of the mean value), and by over 0.1 eV in 3 of 32. In tests, mostly of metals' grain boundaries, a new search in a cell of about twice the area changed the easiest direction's value by 0.15 eV on average (8% of the mean value), and by over 0.1 eV in 7 of 12, and the other direction's by 0.13 eV on average (6% of the mean value), and by over 0.1 eV in 3 of 11. One ordered boundary or interface at 0 K isn't a real one, which is more disordered and has many routes. ", "lab_check": "This sort missed its lab check, of activation energies along wires' interfaces. Differences between liners or caps were off by 0.39 eV, or 128% of their measured size. Real liners and caps are often amorphous, and ours are crystals.", "clean_interface": {"method": "r²SCAN+rVV10", "surface_cells_of_wire_and_partner": [1, 4], "angle_between_their_shortest_lattice_vectors_deg": 0.1, "wire_strain_percent": 0, "partner_principal_strains_percent": [-2.8, -3.4], "wire_thickness_A": 16.0, "partner_thickness_A": 6.6, "wire_atoms_in_a_full_layer": 9, "wire_atoms_added_at_the_interface": 0, "wires_outer_layers": [{"atoms": 1, "spacing_from_the_partners_first_layer_A": 2.15}, {"atoms": 8, "spacing_from_the_partners_first_layer_A": 3.26}], "pairs_across_the_interface": {"Si-C": {"shortest_A": 3.19}, "Ti-C": {"shortest_A": 2.44, "within_2.83_A": {"pairs_per_nm2": 10.2, "mean_A": 2.48}}}, "work_of_parting_one_layer_within_the_wire_J_m2": 3.76, "found_by": "learned potentials' searches over translations and the number of the wire's formula units, with the lowest forms relaxed in r²SCAN+rVV10. The orientation and termination were chosen, and the interface was kept sharp.", "antisites": "The clean interface already has Si on a site of the crystal's Ti (2.0 Å from the plane). Sites here are named by their atoms in the clean cell. So a guest or vacancy in such an atom's place is really on the other sublattice, and its binding includes that antisite's removal, while the other element in its place restores the crystal's order."}, "doubts": ["Some of these results are doubtful; see the notes after them."], "in_the_perfect_crystal": [{"defect": "the Ti vacancy", "searched": {"PET-MAD": {"starts": 228, "forms": 189, "paths": 305}, "r²SCAN+rVV10": {"forms": 6, "paths": 1, "further_tops_looked_at": 2}}, "forms": [{"form": "A", "emptiest_Ti_site_before_it_was_emptied": {"neighbours_A": {"Si": [2.54, 2.54, 2.54, 2.54, 2.73, 2.73, 2.73, 2.73, 2.77, 2.77], "Ti": [3.19, 3.19, 3.19, 3.19]}, "next_atom_beyond_those_A": 4.17, "Voronoi_volume_A3": 14.0}, "nearest_atom_to_that_site_now_A": 2.41, "over_the_lowest_form_eV": {"r²SCAN+rVV10": 0.0}}, {"form": "B", "antisites": ["Si on Ti, 2.5 Å from the empty site"], "element_of_the_empty_site": "Si", "emptiest_Si_site_before_it_was_emptied": {"neighbours_A": {"Si": [2.51, 2.51, 2.67, 2.78, 2.78, 3.19, 3.19, 3.19, 3.19], "Ti": [2.54, 2.54, 2.73, 2.73, 2.77]}, "next_atom_beyond_those_A": 4.17, "Voronoi_volume_A3": 13.9}, "nearest_atom_to_that_site_now_A": 2.52, "over_the_lowest_form_eV": {"r²SCAN+rVV10": 2.01}}, {"form": "C", "antisites": ["Si on Ti, 2.7 Å from the empty site"], "element_of_the_empty_site": "Si", "emptiest_Si_site_before_it_was_emptied": {"neighbours_A": {"Si": [2.51, 2.51, 2.67, 2.78, 2.78, 3.19, 3.19, 3.19, 3.19], "Ti": [2.54, 2.54, 2.73, 2.73, 2.77]}, "next_atom_beyond_those_A": 4.17, "Voronoi_volume_A3": 13.9}, "nearest_atom_to_that_site_now_A": 2.47, "over_the_lowest_form_eV": {"r²SCAN+rVV10": 2.33}}, {"form": "D", "antisites": ["Si on Ti, 2.8 Å from the empty site"], "element_of_the_empty_site": "Si", "emptiest_Si_site_before_it_was_emptied": {"neighbours_A": {"Si": [2.51, 2.51, 2.67, 2.78, 2.78, 3.19, 3.19, 3.19, 3.19], "Ti": [2.54, 2.54, 2.73, 2.73, 2.77]}, "next_atom_beyond_those_A": 4.17, "Voronoi_volume_A3": 13.9}, "nearest_atom_to_that_site_now_A": 2.48, "over_the_lowest_form_eV": {"r²SCAN+rVV10": 2.47}}, {"form": "E", "antisites": ["Si on Ti, 4.2 Å from the empty site"], "element_of_the_empty_site": "Si", "emptiest_Si_site_before_it_was_emptied": {"neighbours_A": {"Si": [2.51, 2.51, 2.67, 2.78, 2.78, 3.19, 3.19, 3.19, 3.19], "Ti": [2.54, 2.54, 2.73, 2.73, 2.77]}, "next_atom_beyond_those_A": 4.17, "Voronoi_volume_A3": 13.9}, "nearest_atom_to_that_site_now_A": 2.41, "over_the_lowest_form_eV": {"r²SCAN+rVV10": 2.79}}, {"form": "F", "antisites": ["Si on Ti, 4.5 Å from the empty site"], "element_of_the_empty_site": "Si", "emptiest_Si_site_before_it_was_emptied": {"neighbours_A": {"Si": [2.51, 2.51, 2.67, 2.78, 2.78, 3.19, 3.19, 3.19, 3.19], "Ti": [2.54, 2.54, 2.73, 2.73, 2.77]}, "next_atom_beyond_those_A": 4.17, "Voronoi_volume_A3": 13.9}, "nearest_atom_to_that_site_now_A": 2.51, "over_the_lowest_form_eV": {"r²SCAN+rVV10": 2.86}}], "main_hops": [{"hop": 1, "between_forms": ["A", "A"], "atoms_that_move_A": [["Ti", 3.27]], "Ti_at_the_top": {"neighbours_A": {"Si": [2.4, 2.4, 2.46, 2.46]}, "next_atom_beyond_those_A": 3.06, "Voronoi_volume_A3": 17.9, "Bader_charge_e": 1.21}, "top_over_its_two_ends_eV": {"r²SCAN+rVV10": [3.91, 3.91]}, "top_over_the_lowest_form_eV": {"r²SCAN+rVV10": 3.91}}], "lowest_route_in_any_direction": {"hops_in_a_repeat": 2, "repeat_A": 5.91, "highest_hop": 1, "migration_barrier_eV": {"r²SCAN+rVV10": 3.91, "rev-vdW-DF2": 3.67, "RPBE+D4": 3.98}}}], "at_the_interface": [{"defect": "the Ti vacancy", "searched": {"PET-MAD": {"starts": 790, "forms": 335, "paths": 991}, "r²SCAN+rVV10": {"forms": 31, "paths": 6, "further_tops_looked_at": 71}}, "forms": [{"form": "A", "antisites": ["Ti on Si, 4.7 Å from the empty site"], "atoms_between_sites": ["Si", "Si"], "element_of_the_empty_site": "Ti", "emptiest_Ti_site_before_it_was_emptied": {"height_A": -1.62, "neighbours_A": {"Si": [2.51, 2.53, 2.58, 2.64, 2.65, 2.65, 2.74]}, "next_atom_beyond_those_A": 3.09, "Voronoi_volume_A3": 16.3}, "nearest_atom_to_that_site_now_A": 2.35, "host_atoms_well_off_their_sites": 2, "over_the_lowest_form_eV": {"r²SCAN+rVV10": 0.0}}, {"form": "B", "emptiest_Ti_site_before_it_was_emptied": {"height_A": -0.59, "neighbours_A": {"C": [2.44, 2.45, 2.48, 2.5, 2.51, 2.51], "Si": [2.53, 2.59, 2.65, 2.75]}, "next_atom_beyond_those_A": 3.24, "Voronoi_volume_A3": 14.8}, "nearest_atom_to_that_site_now_A": 2.41, "over_the_lowest_form_eV": {"r²SCAN+rVV10": 0.03}}, {"form": "C", "emptiest_Ti_site_before_it_was_emptied": {"height_A": -0.59, "neighbours_A": {"C": [2.44, 2.45, 2.48, 2.5, 2.51, 2.51], "Si": [2.53, 2.59, 2.65, 2.75]}, "next_atom_beyond_those_A": 3.24, "Voronoi_volume_A3": 14.8}, "nearest_atom_to_that_site_now_A": 1.33, "host_atoms_well_off_their_sites": 3, "over_the_lowest_form_eV": {"r²SCAN+rVV10": 0.13}}, {"form": "D", "emptiest_Ti_site_before_it_was_emptied": {"height_A": -1.62, "neighbours_A": {"Si": [2.51, 2.53, 2.58, 2.64, 2.65, 2.65, 2.74]}, "next_atom_beyond_those_A": 3.09, "Voronoi_volume_A3": 16.3}, "nearest_atom_to_that_site_now_A": 2.4, "over_the_lowest_form_eV": {"r²SCAN+rVV10": 0.44}}, {"form": "E", "antisites": ["Si on Ti, 3.4 Å from the empty site", "Ti on Si, 2.6 Å from the empty site"], "atoms_between_sites": ["Si"], "element_of_the_empty_site": "Ti", "emptiest_Ti_site_before_it_was_emptied": {"height_A": -0.59, "neighbours_A": {"C": [2.44, 2.45, 2.48, 2.5, 2.51, 2.51], "Si": [2.53, 2.59, 2.65, 2.75]}, "next_atom_beyond_those_A": 3.24, "Voronoi_volume_A3": 14.8}, "nearest_atom_to_that_site_now_A": 2.23, "host_atoms_well_off_their_sites": 1, "over_the_lowest_form_eV": {"r²SCAN+rVV10": 0.49}}, {"form": "F", "emptiest_Ti_site_before_it_was_emptied": {"height_A": -1.58, "neighbours_A": {"Si": [2.51, 2.52, 2.56, 2.58, 2.6, 2.69, 2.69]}, "next_atom_beyond_those_A": 3.11, "Voronoi_volume_A3": 16.2}, "nearest_atom_to_that_site_now_A": 2.33, "over_the_lowest_form_eV": {"r²SCAN+rVV10": 0.5}}, {"form": "G", "emptiest_Ti_site_before_it_was_emptied": {"height_A": -0.59, "neighbours_A": {"C": [2.44, 2.45, 2.48, 2.5, 2.51, 2.51], "Si": [2.53, 2.59, 2.65, 2.75]}, "next_atom_beyond_those_A": 3.24, "Voronoi_volume_A3": 14.8}, "nearest_atom_to_that_site_now_A": 2.42, "host_atoms_well_off_their_sites": 1, "over_the_lowest_form_eV": {"r²SCAN+rVV10": 0.54}}, {"form": "H", "emptiest_Ti_site_before_it_was_emptied": {"height_A": -1.62, "neighbours_A": {"Si": [2.51, 2.53, 2.58, 2.64, 2.65, 2.65, 2.74]}, "next_atom_beyond_those_A": 3.09, "Voronoi_volume_A3": 16.3}, "nearest_atom_to_that_site_now_A": 2.42, "host_atoms_well_off_their_sites": 1, "over_the_lowest_form_eV": {"r²SCAN+rVV10": 0.55}}, {"form": "I", "antisites": ["Si on Ti, 2.6 Å from the empty site"], "atoms_between_sites": ["Si"], "element_of_the_empty_site": "Si", "emptiest_Si_site_before_it_was_emptied": {"height_A": -1.56, "neighbours_A": {"Si": [2.5, 2.63], "Ti": [2.54, 2.58, 2.65]}, "next_atom_beyond_those_A": 2.98, "Voronoi_volume_A3": 18.5}, "nearest_atom_to_that_site_now_A": 2.29, "over_the_lowest_form_eV": {"r²SCAN+rVV10": 0.9}}, {"form": "J", "emptiest_Ti_site_before_it_was_emptied": {"height_A": -0.59, "neighbours_A": {"C": [2.44, 2.45, 2.48, 2.5, 2.51, 2.51], "Si": [2.53, 2.59, 2.65, 2.75]}, "next_atom_beyond_those_A": 3.24, "Voronoi_volume_A3": 14.8}, "nearest_atom_to_that_site_now_A": 2.43, "host_atoms_well_off_their_sites": 1, "over_the_lowest_form_eV": {"r²SCAN+rVV10": 1.29}}, {"form": "K", "antisites": ["Si on Ti, 3.2 Å from the empty site"], "atoms_between_sites": ["Si", "Si", "Ti"], "element_of_the_empty_site": "Ti", "emptiest_Ti_site_before_it_was_emptied": {"height_A": -0.59, "neighbours_A": {"C": [2.44, 2.45, 2.48, 2.5, 2.51, 2.51], "Si": [2.53, 2.59, 2.65, 2.75]}, "next_atom_beyond_those_A": 3.24, "Voronoi_volume_A3": 14.8}, "nearest_atom_to_that_site_now_A": 1.6, "host_atoms_well_off_their_sites": 3, "over_the_lowest_form_eV": {"r²SCAN+rVV10": 1.48}}, {"form": "L", "emptiest_Ti_site_before_it_was_emptied": {"height_A": -0.59, "neighbours_A": {"C": [2.44, 2.45, 2.48, 2.5, 2.51, 2.51], "Si": [2.53, 2.59, 2.65, 2.75]}, "next_atom_beyond_those_A": 3.24, "Voronoi_volume_A3": 14.8}, "nearest_atom_to_that_site_now_A": 2.1, "host_atoms_well_off_their_sites": 2, "over_the_lowest_form_eV": {"r²SCAN+rVV10": 1.71}}], "main_hops": [{"hop": 1, "between_forms": ["F", "I"], "atoms_that_move_A": [["Si", 2.43], ["Si", 0.8]], "Si_at_the_top": {"height_A": -1.63, "neighbours_A": {"Si": [2.42, 2.54, 2.68, 2.94, 2.96], "Ti": [2.57]}, "next_atom_beyond_those_A": 3.34, "Voronoi_volume_A3": 22.1, "Bader_charge_e": -0.13, "moment_muB": 0.02}, "top_over_its_two_ends_eV": {"r²SCAN+rVV10": [0.76, 0.36]}, "top_over_the_lowest_form_eV": {"r²SCAN+rVV10": 1.26}}, {"hop": 2, "between_forms": ["I", "K"], "atoms_that_move_A": [["Si", 1.81], ["Ti", 1.61]], "Si_at_the_top": {"height_A": -1.25, "neighbours_A": {"Si": [2.3], "Ti": [2.49, 2.51, 2.51]}, "next_atom_beyond_those_A": 3.07, "Voronoi_volume_A3": 19.1, "Bader_charge_e": -0.62}, "top_over_its_two_ends_eV": {"r²SCAN+rVV10": [0.99, 0.42]}, "top_over_the_lowest_form_eV": {"r²SCAN+rVV10": 1.9}}, {"hop": 3, "between_forms": ["B", "L"], "atoms_that_move_A": [["Si", 2.07], ["Ti", 1.86], ["Si", 1.76], ["Si", 1.21]], "Si_at_the_top": {"height_A": -2.87, "neighbours_A": {"Si": [2.35, 2.43, 2.48, 2.7], "Ti": [2.59, 2.61, 2.75]}, "next_atom_beyond_those_A": 3.08, "Voronoi_volume_A3": 15.5, "Bader_charge_e": -0.43}, "top_over_its_two_ends_eV": {"r²SCAN+rVV10": [2.13, 0.45]}, "top_over_the_lowest_form_eV": {"r²SCAN+rVV10": 2.16}}, {"hop": 4, "between_forms": ["L", "J"], "atoms_that_move_A": [["Si", 2.03], ["Ti", 1.41], ["Si", 0.94], ["Si", 0.9]], "Si_at_the_top": {"height_A": -2.94, "neighbours_A": {"Si": [2.32, 2.44], "Ti": [2.51, 2.6, 2.65]}, "next_atom_beyond_those_A": 2.96, "Voronoi_volume_A3": 17.0, "Bader_charge_e": -0.75, "moment_muB": 0.02}, "top_over_its_two_ends_eV": {"r²SCAN+rVV10": [0.57, 0.99]}, "top_over_the_lowest_form_eV": {"r²SCAN+rVV10": 2.28}}], "lowest_route_along_[110]": {"hops_in_a_repeat": 6, "repeat_A": {"[110]": 7.1, "the normal to [110]": 4.13}, "highest_hop": 4, "migration_barrier_eV": {"r²SCAN+rVV10": 2.28, "rev-vdW-DF2": 2.14, "RPBE+D4": 2.45}}, "lowest_route_along_the_normal_to_[110]": {"hops_in_a_repeat": 6, "repeat_A": {"[110]": 7.1, "the normal to [110]": 4.13}, "highest_hop": 4, "migration_barrier_eV": {"r²SCAN+rVV10": 2.28, "rev-vdW-DF2": 2.14, "RPBE+D4": 2.45}}}], "result": {"in the perfect crystal": {"migration_barrier_eV": {"r²SCAN+rVV10": 3.91, "rev-vdW-DF2": 3.67, "RPBE+D4": 3.98}}, "along [110]": {"migration_barrier_eV": {"r²SCAN+rVV10": 2.28, "rev-vdW-DF2": 2.14, "RPBE+D4": 2.45}}, "along the normal to [110]": {"migration_barrier_eV": {"r²SCAN+rVV10": 2.28, "rev-vdW-DF2": 2.14, "RPBE+D4": 2.45}}, "segregation_energy_eV_negative_if_bound": {"r²SCAN+rVV10": -2.39, "rev-vdW-DF2": -2.17, "RPBE+D4": -2.87}, "easiest_top_over_the_lowest_state_in_the_perfect_crystal_eV": {"r²SCAN+rVV10": -0.1, "rev-vdW-DF2": -0.03, "RPBE+D4": -0.42}, "easiest_direction_less_the_perfect_crystal_eV": {"r²SCAN+rVV10": -1.63, "rev-vdW-DF2": -1.52, "RPBE+D4": -1.53}, "agreement": "The methods agree on the sign. In r²SCAN+rVV10, rev-vdW-DF2 and RPBE+D4 the migration barrier is lower along the interface. They span 0.11 eV, or 7% of the largest.", "with_the_segregation_energy_counted": {"about": "That difference plus the segregation energy is the change in the activation energy of the flux that this defect carries, while it's dilute and in equilibrium with the perfect crystal. A strongly bound one soon fills its sites, and then gains less. Another defect may carry more.", "easiest_direction_less_the_perfect_crystal_eV": {"r²SCAN+rVV10": -4.01, "rev-vdW-DF2": -3.7, "RPBE+D4": -4.4}, "agreement": "The methods agree on the sign. In r²SCAN+rVV10, rev-vdW-DF2 and RPBE+D4 that flux has a lower activation energy along the interface. They span 0.70 eV, or 16% of the largest."}, "log10_rates": {"about": "The common logarithm of (kT/h) exp(−E/kT), per second, with that migration barrier as E. The prefactor is assumed, and entropies and correlation are left out, so it may be off by a few powers of ten. It's for a defect that is already there.", "at_100_C": {"easiest direction": {"r²SCAN+rVV10": -17.9, "rev-vdW-DF2": -16.0, "RPBE+D4": -20.2, "spread": 4.2}, "perfect crystal": {"r²SCAN+rVV10": -39.9, "rev-vdW-DF2": -36.7, "RPBE+D4": -40.9, "spread": 4.2}}, "at_400_C": {"easiest direction": {"r²SCAN+rVV10": -3.9, "rev-vdW-DF2": -2.9, "RPBE+D4": -5.2, "spread": 2.3}, "perfect crystal": {"r²SCAN+rVV10": -16.1, "rev-vdW-DF2": -14.3, "RPBE+D4": -16.7, "spread": 2.4}}}}, "structures": {"of": "the Ti vacancy, at the interface, relaxed in r²SCAN+rVV10", "cell_A": [[7.103, 4.1253, 0.0], [-7.1453, 4.1253, 0.0], [0.7723, -0.3913, 22.6461]], "interface_at_z_A": 11.32, "symbols": "Si Si Si Si Si Si C C C C C C C C C C C C C C C C C C C C C C C C Ti Ti Ti Si Si Si Si Si Si Si Si Si Si Si Si Si Si Si Si Si Si Si Si Si Si Si Si Si Si Si Si Si Si Si Si Si Si Si Si C C C C C C C C C C C C C C C C C C C C C C C C Ti Ti Ti Ti Ti Ti Ti Ti Ti Ti Ti Ti Ti Ti Ti Ti Ti", "lowest_form_A": [[-1.91, 3.84, 19.6], [0.21, 5.31, 19.6], [2.84, 3.84, 19.6], [4.98, 5.29, 19.6], [7.57, 3.85, 19.59], [2.6, 1.17, 19.6], [5.11, 3.87, 16.16], [3.92, 3.18, 16.2], [3.93, 1.81, 16.22], [2.75, 1.12, 16.25], [2.74, 3.87, 16.24], [1.55, 3.18, 16.24], [1.56, 1.81, 16.23], [0.37, 1.12, 16.19], [7.48, 3.87, 16.18], [6.3, 3.18, 16.14], [1.54, 5.94, 16.24], [0.35, 5.25, 16.19], [0.36, 3.87, 16.21], [-0.83, 3.18, 16.19], [-0.82, 1.81, 16.18], [5.1, 5.25, 16.18], [-0.84, 5.93, 16.16], [-2.02, 5.25, 16.19], [-2.02, 3.87, 16.21], [-3.2, 3.18, 16.25], [3.91, 5.93, 16.24], [2.73, 5.25, 16.25], [-4.39, 3.87, 16.27], [1.53, 7.31, 16.24], [5.09, 2.51, 19.55], [2.7, 6.63, 19.55], [0.35, 2.51, 19.55], [-0.86, 3.17, 21.7], [-0.84, 5.97, 21.7], [3.89, 3.17, 21.7], [3.91, 5.96, 21.7], [1.49, 7.3, 21.69], [1.55, 1.84, 21.7], [-1.57, 2.22, 1.18], [0.72, 3.58, 1.18], [3.18, 2.22, 1.18], [5.47, 3.58, 1.18], [0.78, 6.34, 1.17], [-4.03, 3.58, 1.17], [-0.45, 1.51, 3.29], [-0.4, 4.3, 3.3], [-2.84, 5.63, 3.3], [4.34, 4.29, 3.29], [1.9, 5.63, 3.28], [-5.15, 4.29, 3.28], [6.71, 4.28, 5.38], [1.96, 1.5, 5.4], [-2.74, 4.3, 5.44], [-0.5, 5.63, 5.44], [1.94, 4.3, 5.4], [4.29, 5.65, 5.38], [-6.39, 3.6, 7.49], [0.78, 2.18, 7.49], [-1.61, 3.67, 7.69], [3.18, 2.43, 9.56], [3.12, 3.62, 7.49], [-3.97, 2.19, 7.49], [5.49, 3.67, 9.67], [-3.97, 3.38, 9.56], [-1.59, 2.13, 9.67], [0.71, 3.38, 9.56], [7.87, 2.42, 9.56], [-1.64, 6.26, 7.69], [3.93, 4.54, 12.98], [2.74, 5.23, 12.93], [2.75, 2.48, 13.0], [1.56, 3.16, 12.99], [1.55, 4.54, 12.95], [0.36, 5.23, 12.96], [0.37, 2.48, 12.99], [-0.82, 3.16, 13.01], [6.3, 4.54, 13.0], [5.11, 5.23, 13.02], [0.35, 6.6, 12.96], [-0.84, 7.29, 12.99], [-0.83, 4.54, 12.99], [-2.02, 5.23, 12.99], [-2.0, 2.48, 13.01], [-3.19, 3.16, 12.98], [-2.02, 6.6, 13.01], [3.93, 3.16, 13.01], [-3.2, 4.54, 12.98], [-4.39, 5.23, 12.96], [2.73, 6.6, 12.94], [1.54, 7.29, 12.94], [-5.57, 4.54, 12.93], [0.38, 1.1, 12.96], [-3.22, 4.57, 21.66], [1.52, 4.57, 21.66], [6.27, 4.57, 21.66], [-1.62, 4.96, 1.17], [3.13, 4.96, 1.17], [0.77, 0.84, 1.17], [-2.8, 2.91, 3.28], [1.95, 2.9, 3.29], [-0.44, 7.02, 3.28], [-0.45, 2.9, 5.42], [4.34, 2.9, 5.42], [1.93, 7.02, 5.4], [5.5, 4.96, 7.48], [-4.01, 4.96, 7.57], [0.76, 4.97, 7.57], [0.84, 0.84, 9.65], [3.06, 4.96, 9.65]], "top_of_the_easiest_route_A": [[-1.91, 3.84, 19.6], [0.21, 5.31, 19.6], [2.84, 3.84, 19.6], [4.98, 5.29, 19.6], [7.57, 3.85, 19.59], [2.6, 1.17, 19.6], [5.11, 3.87, 16.16], [3.92, 3.18, 16.2], [3.93, 1.81, 16.22], [2.75, 1.12, 16.25], [2.74, 3.87, 16.24], [1.55, 3.18, 16.24], [1.56, 1.81, 16.23], [0.37, 1.12, 16.19], [7.48, 3.87, 16.18], [6.3, 3.18, 16.14], [1.54, 5.94, 16.24], [0.35, 5.25, 16.19], [0.36, 3.87, 16.21], [-0.83, 3.18, 16.19], [-0.82, 1.81, 16.18], [5.1, 5.25, 16.18], [-0.84, 5.93, 16.16], [-2.02, 5.25, 16.19], [-2.02, 3.87, 16.21], [-3.2, 3.18, 16.25], [3.91, 5.93, 16.24], [2.73, 5.25, 16.25], [-4.39, 3.87, 16.27], [1.53, 7.31, 16.24], [5.09, 2.51, 19.55], [2.7, 6.63, 19.55], [0.35, 2.51, 19.55], [-0.86, 3.17, 21.71], [-0.85, 5.96, 21.71], [3.88, 3.16, 21.71], [3.9, 5.96, 21.7], [1.49, 7.29, 21.7], [1.55, 1.83, 21.71], [-1.58, 2.21, 1.19], [0.72, 3.58, 1.18], [3.17, 2.2, 1.18], [5.46, 3.57, 1.18], [0.78, 6.33, 1.18], [-4.04, 3.57, 1.18], [-0.47, 1.5, 3.31], [-0.42, 4.25, 3.3], [-2.85, 5.63, 3.32], [4.34, 4.27, 3.31], [1.89, 5.59, 3.3], [-5.16, 4.3, 3.29], [6.7, 4.29, 5.44], [1.92, 1.5, 5.44], [-2.78, 4.26, 5.41], [-0.4, 5.62, 5.36], [1.99, 4.28, 5.46], [4.26, 5.57, 5.46], [-6.29, 3.7, 7.48], [0.01, 1.09, 9.67], [-1.6, 3.52, 7.55], [-1.56, 6.19, 7.39], [1.01, 2.31, 7.68], [-3.96, 2.33, 7.49], [2.87, 5.12, 9.43], [-4.18, 3.59, 9.71], [-1.93, 2.41, 9.66], [0.69, 3.81, 9.73], [3.77, 3.11, 8.39], [-0.38, 7.02, 9.36], [3.92, 4.53, 12.89], [2.73, 5.22, 12.97], [2.73, 2.47, 12.67], [1.54, 3.16, 12.87], [1.54, 4.53, 12.96], [0.35, 5.22, 12.94], [0.36, 2.47, 13.01], [-0.83, 3.16, 13.0], [6.29, 4.53, 13.02], [5.1, 5.22, 13.01], [0.34, 6.6, 12.98], [-0.85, 7.28, 12.91], [-0.83, 4.53, 12.84], [-2.02, 5.22, 12.69], [-2.01, 2.47, 13.02], [-3.2, 3.16, 12.96], [-2.03, 6.6, 12.7], [3.93, 3.17, 12.69], [-3.21, 4.52, 12.76], [-4.41, 5.21, 12.74], [2.72, 6.6, 13.01], [1.52, 7.28, 13.02], [-5.59, 4.53, 12.96], [0.37, 1.09, 13.04], [-3.23, 4.56, 21.66], [1.52, 4.56, 21.66], [6.27, 4.56, 21.67], [-1.63, 4.95, 1.18], [3.12, 4.95, 1.18], [0.76, 0.83, 1.17], [-2.82, 2.87, 3.31], [1.94, 2.89, 3.29], [-0.45, 7.02, 3.29], [-0.4, 2.88, 5.47], [4.26, 2.9, 5.47], [1.91, 7.02, 5.37], [5.49, 4.97, 7.61], [-3.94, 4.93, 7.54], [0.73, 5.07, 7.55], [2.34, 1.92, 10.2], [-1.73, 4.93, 9.61]]}, "notes_on_the_results": {"doubts": ["For the Ti vacancy, at the interface: in this narrow cell it can travel through its periodic image, by a closed row of displaced atoms or by leaving a part of itself behind, which is no lone defect's route. Such forms, and the hops whose proposed paths do so, were set aside. ", "For the Ti vacancy, at the interface: in RPBE+D4, the program warns that its dispersion energy at its highest point along [110] may not compare with other structures'.", "For the Ti vacancy, at the interface: in RPBE+D4, the program warns that its dispersion energy at its highest point along the normal to [110] may not compare with other structures'."]}, "run_times": ["r²SCAN+rVV10 stresses of the perfect crystal, for its lattice, in the DFT code (6 atoms): 131 s on 16 vCPUs (AMD EPYC).", "search for forms and paths on the learned potential PET-MAD, 2 runs (110 atoms): 2,114 to 11,182 s each on 16 vCPUs (AMD EPYC).", "r²SCAN+rVV10 relaxations of forms, paths and saddles in the DFT code, 36 runs (95 to 110 atoms): 81 to 2,587 s each on 8 vCPUs (AMD EPYC, AMD EPYC 9755, Intel Xeon).", "search for forms and paths on the learned potential PET-MAD, 20 runs (95 to 110 atoms): 3 to 2,620 s each on 8 vCPUs (AMD EPYC, Intel Xeon).", "r²SCAN+rVV10 single point, with a search for lower electronic states, in the DFT code, 25 runs (95 to 111 atoms): 260 to 1,905 s each on 8 vCPUs (AMD EPYC, AMD EPYC 9755, Intel Xeon).", "rev-vdW-DF2 stresses of the perfect crystal, for its lattice, in the DFT code (6 atoms): 64 s on 16 vCPUs (AMD EPYC).", "rev-vdW-DF2 single point, with a search for lower electronic states, in the DFT code, 7 runs (95 to 111 atoms): 187 to 2,009 s each on 8 vCPUs (AMD EPYC, AMD EPYC 9755, Intel Xeon).", "RPBE+D4 stresses of the perfect crystal, for its lattice, in the DFT code (6 atoms): 67 s on 16 vCPUs (AMD EPYC).", "RPBE+D4 single point, with a search for lower electronic states, in the DFT code, 7 runs (95 to 111 atoms): 151 to 261 s each on 8 vCPUs (AMD EPYC, AMD EPYC 9755, Intel Xeon)."]}